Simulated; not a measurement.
{"formula": "C10H15ClCuN2O2S", "space_group": "P-1", "property": "band gap", "method": {"name": "HSE06, without phonons or spin–orbit coupling", "program": "dft", "known_error": "In our tests on nine magnetic oxides of copper, HSE06's gap was always wider than the measured one, by 1.4 eV on average."}, "notes": ["Excitations within a partly filled d shell can absorb light far below this gap.", "Coordinates of k are in the reciprocal axes of the conventional cell.", "The remaining notes are on the crystal's structure and ground state.", "r²SCAN binds monovalent Cu in oxides too weakly against divalent Cu and the metal, by about 0.1 eV for each Cu atom in our test against measurement. So it makes Cu₂O unstable against CuO and Cu, though the real one is stable. r²SCAN binds monovalent Cu in halides too weakly against divalent Cu and the metal, by 0.3 to 0.5 eV for each Cu atom in our tests against measurement. So it makes the real CuCl, CuBr and CuI unstable, and halides with less Cu too stable.", "r²SCAN+rVV10 can choose the wrong magnetic order, or give one to a crystal that really has none."], "caution": "The crystal's structure or ground state is in some doubt; see the notes after the results.", "structure": {"cell": {"a": 7.223, "b": 8.128, "c": 10.692, "alpha": 78.23, "beta": 79.58, "gamma": 85.42}, "sites": [["N", "2i", 0.2064, 0.1412, 0.1301], ["N", "2i", 0.2469, 0.0053, 0.3664], ["H", "2i", 0.1157, 0.0152, 0.6606], ["H", "2i", 0.1219, 0.3548, 0.0101], ["H", "2i", 0.1596, 0.2212, 0.8175], ["H", "2i", 0.2152, 0.7779, 0.3073], ["H", "2i", 0.2303, 0.4578, 0.6156], ["H", "2i", 0.258, 0.5341, 0.4463], ["H", "2i", 0.2503, 0.5745, 0.8173], ["H", "2i", 0.2795, 0.9153, 0.8406], ["H", "2i", 0.3363, 0.7623, 0.0566], ["H", "2i", 0.3428, 0.1002, 0.6147], ["H", "2i", 0.4179, 0.3708, 0.5082], ["H", "2i", 0.4458, 0.8462, 0.2714], ["H", "2i", 0.4293, 0.757, 0.6667], ["H", "2i", 0.4304, 0.5455, 0.9144], ["H", "2i", 0.4652, 0.4599, 0.7719], ["Cu", "2i", 0.1956, 0.2375, 0.2904], ["C", "2i", 0.1708, 0.2246, 0.0145], ["C", "2i", 0.1937, 0.1483, 0.9079], ["C", "2i", 0.218, 0.0746, 0.5789], ["C", "2i", 0.256, 0.9803, 0.9215], ["C", "2i", 0.2643, 0.978, 0.1445], ["C", "2i", 0.2743, 0.9523, 0.4869], ["C", "2i", 0.274, 0.4235, 0.521], ["C", "2i", 0.2912, 0.8941, 0.0413], ["C", "2i", 0.2975, 0.8915, 0.2768], ["C", "2i", 0.4028, 0.5672, 0.8152], ["O", "2i", 0.3423, 0.8096, 0.5305], ["O", "2i", 0.4849, 0.7202, 0.7466], ["S", "2i", 0.1155, 0.2726, 0.5028], ["Cl", "2i", 0.1101, 0.5037, 0.2095]], "relaxed_in": "r²SCAN+rVV10", "starting_structure": "a measured one from the Crystallography Open Database"}, "values": {"band_gap_eV": 3.21, "gap_type": "indirect", "valence_top_at": "zone-boundary point k = (0.5, 0, 0.5)", "conduction_bottom_at": "zone-boundary point k = (0, 0.5, 0)", "least_direct_gap_eV": 3.25, "least_direct_gap_at": "zone-boundary point k = (0.5, 0.5, 0)", "sizes_of_the_largest_moments_within_atomic_spheres_μB": {"Cu": 0.65}}, "ground_state": {"method": "r²SCAN+rVV10", "program": "dft", "energy_above_hull_meV_per_atom": 196, "band_gap_eV": 1.4, "magnetic_order": "antiferromagnetic", "kind_of_order_is_decided_in_this_method": false}, "notes_on_the_results": {"notes": ["The remaining notes are on the crystal's structure and ground state.", "The magnetic order is undecided, since the lowest states are too close to rank with confidence.", "The gap depends on the order: in r²SCAN+rVV10 and on the same k-points, another state, with a net moment of 1.0 μB per formula unit, has a gap that is 0.07 eV narrower."]}, "run_times": {"this_property": ["HSE06 single point with band energies (64 atoms, 18 k-points, bands at 6 k-points, spin-polarised): 2.2 min on 32 vCPUs (Intel Xeon)."]}}